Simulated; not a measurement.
{"formula": "Sr2Fe2P2N", "space_group": "C2/m", "property": "altermagnetism and spin splitting", "method": {"name": "r²SCAN", "program": "dft", "known_error": "Its classing of a given order agreed with a second analysis for all 137 antiferromagnets in our tests, so it is as sure as the calculated order and structure."}, "notes": ["These values belong to the calculated collinear order, which may well not be the real one, and another order would have others.", "In the calculated order, spins are opposed in half of the Fe–Fe pairs at 2.90 Å and in all at 3.70 Å. The real crystal's pattern can be another.", "The remaining notes are on the crystal's structure and ground state.", "r²SCAN's large moments can open a gap in a chalcogenide or pnictide of Fe, Co or Ni that is really a metal, as FeSe is, though a real gap may also be over twice as wide.", "r²SCAN can choose the wrong magnetic order, or give one to a crystal that really has none."], "caution": "The crystal's structure or ground state is in some doubt; see the notes after the results.", "structure": {"cell": {"a": 11.197, "b": 3.865, "c": 7.058, "beta": 122.39}, "sites": [["Sr", "4i", 0.4461, 0, 0.698], ["Fe", "4i", 0.1843, 0, 0.069], ["P", "4i", 0.191, 0, 0.7409], ["N", "2a", 0, 0, 0]], "relaxed_in": "r²SCAN", "starting_structure": "a calculated one from the Alexandria database"}, "values": {"is_altermagnet": false, "largest_spin_moment_within_a_sphere_μB": 2.63}, "ground_state": {"method": "r²SCAN", "program": "dft", "energy_above_hull_meV_per_atom": 0, "magnetic_order": "antiferromagnetic"}, "notes_on_the_results": {"notes": ["It isn't an altermagnet, since a translation takes one spin's atoms to the other's, which makes the two spins' bands the same at every k-point. None of the orders that were searched is one.", "The remaining notes are on the crystal's structure and ground state.", "In its magnetic order, a distortion shifts atoms by up to 0.02 Å, which is averaged out in the structure that is given."]}}